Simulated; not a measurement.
{"material": "P2₁3 CoSi(111) on I4/mcm CoSn₂(100)", "family": "joints between two conductors", "design": {"substrate": "CoSn2", "film": "CoSi", "fit": 1}, "method": "One abrupt interface between two stoichiometric slabs in vacuum, at 0 K, with the film strained to the substrate. Indices are on the axes of each space group's standard setting. Each crystal was relaxed beforehand in r²SCAN+rVV10 in VASP. The learned potential PET-MAD ranked its faces and endings, and with D3 chose the arrangement, and but for magnetic metals and some other magnets set the film's thinning and inner displacements and each slab's far face, which DFT holds as they are. r²SCAN+rVV10 in our DFT code (PAW, 480 eV, dipole correction) relaxed up to 6 Å on each side of the interface, and the same atoms of each slab alone, for up to three pairs of endings. The values are those of the pair with the highest work of separation less the cost of its two cuts, which is the potential's less what the bare slabs gain in DFT.", "check_against_measurements": {"summary": "The works were compared with published values for 30 pairs. The 6 pairs of solid elements, whose values rest on estimated surface energies, were 0.27 J/m² off (root mean square), but the 24 of a metal on a carbide, nitride or boride, mostly measured as liquid drops and then raised by 28% (the median by which the solid metals' calculated surface energies exceed their liquids' measured surface tensions), were 1.3 J/m² too high on average, and their differences hardly beat predicting none (1.15 against 1.26 J/m²). The work functions of 41 faces, nearly all of elements, were 0.31 eV off, and 0.11 eV too low on average. Works between other compounds, and the distance, are unchecked. About a fifth of the library was added after this comparison: most of its magnets, ordered alloys and semimetals, every crystal of over 24 atoms, and those with Pr, Nd or a noble gas.", "properties": {"work of separation": {"bar": "missed, with an error in a change of 1.18 J/m², against a bar of 0.45 and 1.44 for predicting no change", "least_change_taken_as_resolved": "1.45 J/m²"}, "contact potential": {"bar": "missed, with an error in a change of 0.41 eV, against a bar of 0.30 and 0.82 for predicting no change", "least_change_taken_as_resolved": "0.45 eV"}}}, "warnings": ["Nothing tests how far the two crystals would react in time, or whether this interface could be grown. Other faces, endings or oxygen contents can give very different values."], "caution": "Some of these results are doubtful; see the notes after them.", "substrate": {"formula": "CoSn2", "space_group": "I4/mcm", "lattice_lengths_A": [6.29, 6.29, 5.416], "face": "(100)", "cells_in_the_ending": 1, "outer_planes_before_relaxing": "Sn₂, Co₂ at 1.0 Å, Sn₂ at 2.1 Å", "on_the_relaxed_bare_face": "each element's outermost atom lies at a depth of 0.0 Å for Sn and 1.4 Å for Co", "bare_work_function_eV": 4.42}, "film": {"formula": "CoSi", "space_group": "P2_13", "lattice_lengths_A": [4.376, 4.376, 4.376], "face": "(111)", "cells_in_the_ending": 1, "outer_planes_before_relaxing": "Si, Co₃ at 0.8 Å, Si₃ at 1.6 Å, CoSi at 2.4 Å", "on_the_relaxed_bare_face": "each element's outermost atom lies at a depth of 0.0 Å for Si and 0.9 Å for Co", "note": "The lattice lengths are the unstrained crystal's, and the bare levels the strained film's.", "bare_work_function_eV": 5.08}, "fit": "2 cells of CoSi(111) on 2 of CoSn₂(100), with [10-1] along [010], in 68.1 Å² and 128 atoms; the film is strained by +1.6% and +1.1% in the plane and −0.7% along its normal", "values": {"work_of_separation_J_per_m2": 2.54, "shortest_distance_across_A": 2.2, "contact_potential_eV": 0.66}, "standard_errors": {}, "definitions": {"work_of_separation_J_per_m2": "The energy to part the interface into two relaxed slabs, with the film still strained.", "shortest_distance_across_A": "The shortest distance between an atom of the substrate and one of the film.", "contact_potential_eV": "The film's work function less the substrate's, on the bare faces that join."}, "search": ["the learned potential PET-MAD, with D3's dispersion, relaxed 32 placings of 2 pairs of endings, and has a work of separation of 2.67 J/m² for this one", "CoSn₂ ends, before relaxing and in one cell of its face, in Sn₂, Co₂ at 1.0 Å, Sn₂ at 2.1 Å", "CoSi ends, before relaxing and in one cell of its face, in Si, Co₃ at 0.8 Å, Si₃ at 1.6 Å, CoSi at 2.4 Å", "CoSi is chiral, and the search may have laid it in either hand"], "other_endings": ["in the same DFT with CoSi ending in Co₃, Si₃ at 0.8 Å, CoSi at 1.6 Å, Co₃ at 2.5 Å, which ranks 0.44 J/m² behind: contact potential +0.45 eV and work of separation 2.22 J/m², with a bare work function of 4.88 eV for CoSi and Co–Sn nearest across (its joined cell's furthest atom, of Sn, moved 1.03 Å)"], "bonding": "shortest distance across 2.20 Å (Si–Co, the film's atom first); contacts within 1.17 times their covalent radii and 0.7 Å of both atoms' shortest: Si–Co 4.4 per nm² at 2.20–2.46 Å, Co–Sn 14.7 per nm² at 2.45–3.06 Å, Si–Sn 5.9 per nm² at 2.59–2.88 Å", "structure": {"cell_A": [[0.0, 6.29, 0.0], [-10.831, 0.0, 0.0], [0.0, 0.0, 38.4]], "symbols": "Sn Sn Co Co Sn Sn Sn Sn Co Co Sn Sn Sn Sn Co Co Sn Sn Sn Sn Co Co Sn Sn Sn Sn Co Co Sn Sn Sn Sn Co Co Sn Sn Sn Sn Co Co Sn Sn Sn Sn Co Co Sn Sn Co Si Si Si Co Co Co Si Co Si Si Si Co Co Co Si Co Si Si Si Co Co Co Si Co Si Si Si Co Co Co Si Co Si Si Si Co Co Co Si Co Si Si Si Co Co Co Si Co Si Si Si Co Co Co Si Co Si Si Si Co Co Co Si Co Si Si Si Co Co Co Si Co Si Si Si Co Co Co Si", "substrate_atoms": 48, "positions_from_the_learned_potential_A": [[-2.71, 4.79, 6.84], [-5.42, 1.49, 6.83], [-4.07, 3.14, 8.21], [-1.36, 3.14, 8.21], [-2.71, 1.0, 8.72], [-5.42, 5.28, 8.72], [-5.42, 2.02, 10.08], [-2.71, 4.26, 10.07], [-1.35, 6.29, 11.06], [-4.06, 6.29, 11.06], [-0.0, 4.19, 12.09], [-2.71, 2.1, 12.09], [-2.71, 5.24, 13.14], [-5.42, 1.05, 13.14], [-4.08, 3.14, 14.17], [-1.35, 3.11, 14.13], [-2.78, 1.1, 15.18], [-5.47, 5.17, 15.3], [-5.56, 2.1, 16.47], [-2.82, 3.95, 16.41], [-1.45, 6.05, 16.83], [-3.39, 1.61, 17.66], [-0.16, 4.35, 18.29], [-1.16, 1.26, 18.68], [-8.12, 4.79, 6.84], [-0.0, 1.49, 6.83], [-9.48, 3.14, 8.21], [-6.77, 3.14, 8.21], [-8.13, 1.0, 8.72], [-0.0, 5.28, 8.72], [-0.0, 2.02, 10.08], [-8.13, 4.26, 10.07], [-6.77, 6.29, 11.06], [-9.48, 6.29, 11.06], [-5.42, 4.19, 12.09], [-8.12, 2.1, 12.09], [-8.12, 5.24, 13.14], [-10.83, 1.05, 13.14], [-9.42, 3.18, 14.18], [-6.75, 3.12, 14.25], [-8.17, 1.06, 15.23], [-10.79, 5.19, 15.11], [-10.82, 2.16, 16.15], [-8.14, 4.26, 16.38], [-7.12, 0.11, 17.4], [-9.72, 0.15, 17.48], [-4.82, 5.85, 18.36], [-8.31, 2.16, 18.41], [-4.98, 5.91, 31.57], [-1.62, 2.12, 31.05], [-4.51, 1.72, 31.05], [-3.4, 4.44, 31.05], [-2.78, 0.33, 30.26], [-5.46, 3.64, 30.27], [-6.69, 1.17, 30.27], [-4.98, 5.91, 29.45], [-3.18, 2.76, 29.24], [-5.32, 2.17, 28.57], [-2.62, 4.93, 28.57], [-1.59, 1.19, 28.57], [-6.41, 0.28, 27.78], [-3.69, 0.53, 27.77], [-4.84, 4.33, 27.77], [-3.18, 2.76, 26.99], [-6.79, 2.76, 26.73], [-3.51, 5.31, 26.05], [-6.23, 4.92, 26.05], [-5.2, 1.19, 26.06], [-4.61, 3.43, 25.3], [-1.88, 3.67, 25.3], [-3.04, 1.19, 25.3], [-6.78, 2.76, 24.48], [-4.98, 5.91, 24.26], [-1.71, 2.18, 23.58], [-4.43, 1.78, 23.55], [-3.42, 4.35, 23.54], [-2.81, 0.3, 22.85], [-5.49, 3.66, 22.81], [-6.66, 1.18, 22.81], [-4.99, 5.97, 21.99], [-3.17, 2.78, 21.79], [-5.32, 2.22, 20.95], [-2.61, 4.92, 20.98], [-1.58, 1.23, 21.24], [-6.45, 0.33, 20.3], [-3.62, 0.6, 20.38], [-4.81, 4.38, 20.42], [-3.39, 2.92, 19.42], [-10.4, 2.76, 31.57], [-7.04, 5.27, 31.05], [-9.92, 4.87, 31.05], [-8.82, 1.29, 31.05], [-8.2, 3.47, 30.26], [-0.05, 0.49, 30.27], [-1.27, 4.32, 30.27], [-10.4, 2.76, 29.45], [-8.59, 5.91, 29.24], [-10.74, 5.31, 28.57], [-8.03, 1.78, 28.57], [-7.01, 4.33, 28.57], [-1.0, 3.43, 27.78], [-9.11, 3.67, 27.77], [-10.25, 1.18, 27.77], [-8.59, 5.91, 26.99], [-1.37, 5.91, 26.73], [-8.92, 2.17, 26.05], [-0.82, 1.78, 26.05], [-10.62, 4.34, 26.06], [-10.03, 0.28, 25.3], [-7.29, 0.52, 25.3], [-8.45, 4.34, 25.3], [-1.37, 5.9, 24.5], [-10.39, 2.76, 24.25], [-7.11, 5.31, 23.53], [-9.83, 4.9, 23.55], [-8.81, 1.18, 23.56], [-8.19, 3.44, 22.8], [-0.06, 0.5, 22.85], [-1.25, 4.33, 22.82], [-10.37, 2.75, 22.0], [-8.59, 5.88, 21.73], [-10.7, 5.27, 21.08], [-8.04, 1.75, 21.1], [-7.0, 4.35, 20.95], [-1.04, 3.41, 20.4], [-9.06, 3.66, 20.33], [-10.23, 1.11, 20.4], [-8.48, 5.73, 19.29]], "relaxed_positions_A": [[-2.71, 4.79, 6.84], [-5.42, 1.49, 6.83], [-4.07, 3.14, 8.21], [-1.36, 3.14, 8.21], [-2.71, 1.0, 8.72], [-5.42, 5.28, 8.72], [-5.42, 2.02, 10.08], [-2.71, 4.26, 10.07], [-1.35, 6.29, 11.06], [-4.06, 6.29, 11.06], [0.0, 4.19, 12.09], [-2.71, 2.1, 12.09], [-2.71, 5.24, 13.14], [-5.42, 1.05, 13.14], [-4.09, 3.16, 14.16], [-1.35, 3.13, 14.15], [-2.78, 1.12, 15.19], [-5.47, 5.15, 15.32], [-5.55, 2.09, 16.47], [-2.82, 3.94, 16.43], [-1.47, 6.05, 16.84], [-3.37, 1.61, 17.67], [-0.16, 4.35, 18.31], [-1.15, 1.24, 18.71], [-8.12, 4.79, 6.84], [-0.0, 1.49, 6.83], [-9.48, 3.14, 8.21], [-6.77, 3.14, 8.21], [-8.13, 1.0, 8.72], [-0.0, 5.28, 8.72], [-0.0, 2.02, 10.08], [-8.13, 4.26, 10.07], [-6.77, 6.29, 11.06], [-9.48, 6.29, 11.06], [-5.42, 4.19, 12.09], [-8.12, 2.1, 12.09], [-8.12, 5.24, 13.14], [-10.83, 1.05, 13.14], [-9.42, 3.18, 14.2], [-6.74, 3.1, 14.24], [-8.16, 1.06, 15.25], [-10.78, 5.2, 15.13], [-10.81, 2.17, 16.18], [-8.14, 4.26, 16.38], [-7.09, 0.09, 17.41], [-9.71, 0.15, 17.49], [-4.81, 5.84, 18.39], [-8.23, 2.16, 18.44], [-4.98, 5.9, 31.62], [-1.62, 2.12, 31.1], [-4.51, 1.72, 31.1], [-3.4, 4.43, 31.1], [-2.79, 0.32, 30.32], [-5.47, 3.63, 30.32], [-6.69, 1.17, 30.32], [-4.98, 5.9, 29.5], [-3.18, 2.76, 29.29], [-5.33, 2.16, 28.62], [-2.62, 4.92, 28.62], [-1.59, 1.18, 28.62], [-6.41, 0.28, 27.83], [-3.69, 0.52, 27.82], [-4.84, 4.32, 27.83], [-3.18, 2.76, 27.04], [-6.79, 2.76, 26.79], [-3.51, 5.31, 26.1], [-6.23, 4.92, 26.1], [-5.21, 1.19, 26.11], [-4.61, 3.43, 25.35], [-1.88, 3.66, 25.35], [-3.04, 1.19, 25.35], [-6.78, 2.76, 24.51], [-4.98, 5.91, 24.3], [-1.7, 2.18, 23.63], [-4.44, 1.77, 23.59], [-3.42, 4.35, 23.59], [-2.82, 0.29, 22.88], [-5.49, 3.66, 22.83], [-6.65, 1.17, 22.83], [-4.99, 5.95, 22.02], [-3.18, 2.78, 21.83], [-5.31, 2.19, 20.99], [-2.63, 4.92, 21.03], [-1.58, 1.24, 21.26], [-6.46, 0.31, 20.31], [-3.63, 0.59, 20.4], [-4.83, 4.35, 20.43], [-3.38, 2.89, 19.45], [-10.4, 2.76, 31.62], [-7.04, 5.26, 31.1], [-9.92, 4.87, 31.1], [-8.82, 1.29, 31.1], [-8.2, 3.47, 30.32], [-0.05, 0.49, 30.32], [-1.28, 4.31, 30.32], [-10.4, 2.76, 29.5], [-8.59, 5.9, 29.29], [-10.74, 5.31, 28.62], [-8.03, 1.78, 28.62], [-7.01, 4.33, 28.62], [-1.0, 3.42, 27.83], [-9.11, 3.67, 27.82], [-10.26, 1.18, 27.83], [-8.59, 5.9, 27.04], [-1.37, 5.9, 26.79], [-8.92, 2.17, 26.1], [-0.82, 1.77, 26.1], [-10.62, 4.33, 26.11], [-10.03, 0.28, 25.35], [-7.29, 0.52, 25.35], [-8.46, 4.33, 25.35], [-1.37, 5.89, 24.53], [-10.39, 2.75, 24.3], [-7.11, 5.3, 23.58], [-9.83, 4.9, 23.59], [-8.81, 1.18, 23.6], [-8.19, 3.42, 22.82], [-0.07, 0.52, 22.87], [-1.24, 4.32, 22.85], [-10.38, 2.74, 22.02], [-8.59, 5.87, 21.78], [-10.69, 5.27, 21.11], [-8.06, 1.72, 21.13], [-7.01, 4.36, 20.99], [-1.06, 3.42, 20.41], [-9.07, 3.65, 20.34], [-10.22, 1.09, 20.41], [-8.49, 5.74, 19.33]], "largest_force_eV_per_A": 0.02}, "notes_on_the_results": {"warnings": ["The joined cell has rearranged, moving an atom of Sn in CoSn₂ by 1.8 Å, and another search could end elsewhere."]}, "run_times": ["structure search with the learned potential PET-MAD and D3 (128 atoms): 288 s on 16 vCPUs (AMD EPYC).", "r²SCAN+rVV10 relaxation of a slab in our DFT code, 5 runs (48 to 128 atoms): 75 to 497 s each on 16 vCPUs (AMD EPYC).", "r²SCAN+rVV10 single point of a slab in our DFT code, 5 runs (48 to 128 atoms): 61 to 422 s each on 16 vCPUs (AMD EPYC, Intel Xeon)."]}